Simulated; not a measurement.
{"formula": "TaW", "space_group": "Cmmm", "property": "electron–phonon coupling and superconductivity", "method": {"name": "Harmonic phonons and their coupling to the electrons by linear response in r²SCAN, without spin–orbit coupling, and then the isotropic Eliashberg equations, with an assumed μ* of 0.13, the conventional value (arXiv:cond-mat/9604124), which we take at the phonons' root mean square energy", "program": "dft", "known_error": "In our tests on 39 superconductors it gave 0.3 to 5.5 times the measured transition temperature, and typically 1.3 times, on 20 its λ was typically 1.5 times the value inferred from experiment, and a few metals that hardly superconduct, or don't, got transitions of up to 12 K."}, "notes": ["The mesh of phonons stands for a supercell 11 Å wide. The electrons' smearing of 0.4 eV, with which the phonons were calculated, can hide a weak charge-density wave. For the sums over the Fermi surface, the phonons and their coupling were interpolated onto a much denser mesh.", "Spin–orbit coupling is left out, which may matter with Ta and W.", "Our own script gets the gap at 0 K, which is Δ and not 2Δ, from the isotropic transition by Mitrović's fit, the coherence length from that gap, and the penetration depth from λ and the plasma energy, as means over directions for a crystal without defects."], "caution": "Some of these results are doubtful; see the notes after them.", "values": {"electron_phonon_coupling_lambda": 0.45, "lambda_by_the_element_that_moves": {"Ta": 0.22, "W": 0.22}, "three_lowest_branches_share_of_lambda_percent": 62, "most_strongly_coupled_share_of_the_zone_that_gives_half_of_lambda_percent": 35, "superconducting_temperature_K": 0.58, "superconducting_temperature_at_other_mu_star_K": {"0.10": 1.2, "0.16": 0.24}, "superconducting_temperature_anisotropic_K": 0.71, "superconducting_temperature_by_mcmillans_formula_K": 0.68, "superconducting_temperature_by_allen_and_dynes_formula_K": 0.69, "superconducting_gap_meV": 0.088, "london_penetration_depth_nm": 31, "coherence_length_nm": 1200, "sommerfeld_coefficient_with_phonon_enhancement_mJ_per_K2_per_mol_of_formula_units": 5.2, "states_of_both_spins_at_fermi_level_per_eV_per_atom": 0.76, "plasma_energy_eV": 7.8, "root_mean_square_fermi_speed_1e6_m_per_s": 0.71, "coupling_weighted_logarithmic_mean_phonon_energy_meV": 15, "coupling_weighted_root_mean_square_phonon_energy_meV": 18, "lambda_times_mean_square_phonon_energy_meV2": 140, "phonon_energy_below_which_half_of_lambda_lies_meV": 17, "highest_phonon_energy_meV": 26}, "structure": {"cell": {"a": 3.226, "b": 4.607, "c": 4.518}, "sites": [["Ta", "2a", 0, 0, 0], ["W", "2c", 0.5, 0, 0.5]], "relaxed_in": "r²SCAN", "starting_structure": "a calculated one from the Materials Project"}, "ground_state": {"method": "r²SCAN", "program": "dft", "energy_above_hull_meV_per_atom": 46, "magnetic_order": "none"}, "notes_on_the_results": {"notes": ["The anisotropic transition temperature is from equations that let the gap vary over the Fermi surface, and follow the density of states away from the Fermi level. At a quarter of that temperature, the middle 90% of the states at the Fermi level have gaps of 0.062 to 0.130 meV, a spread of 68% of their mean. With a transition under 1 K, that spread is unsure, and isn't among the values.", "With an eighth of the points on the mesh for the Fermi surface, λ comes out within 1%, and the transition within 0.1 K. The full mesh's density of states is within 3% of the converged one. The phonons' own mesh wasn't refined.", "The remaining notes are on the crystal's structure and ground state.", "The crystal lies 46 meV per atom above another structure of this formula, one from OQMD in space group Imma."]}, "run_times": {"this_property": ["r²SCAN single point (2 atoms, 256 k-points): 5 s on 4 vCPUs (AMD EPYC).", "r²SCAN relaxation (2 atoms, 2,916 k-points, 4 steps): 14 s on 4 vCPUs (AMD EPYC).", "r²SCAN relaxation (2 atoms, 6,912 k-points, 4 steps): 11 s on 16 vCPUs (AMD EPYC).", "r²SCAN DFPT electron–phonon coupling with its ground state, Boltzmann resistivity and Eliashberg equations (2 atoms, 864 k-points, 32-point q-mesh, 16,384-point fine k- and q-mesh): 15 min on 16 vCPUs (AMD EPYC).", "Together these used 4.1 vCPU-hours."]}}